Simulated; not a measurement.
{"series": "HfO2 with 2 Si on cation sites, in a cell of 32 formula units, as a (111) film", "what_changes": "the strain", "about": "These values are gathered from the members' own records, and the series may have further members that aren't given here. A pair of members is compared in the methods that have both. The methods disagree on it if two put it in opposite orders, each by more than any stated margin, and it's otherwise too close to tell if one is within that margin. Signs are counted likewise. A percentage is null where the mean size is within the margin. Agreement between methods doesn't show that they're right.", "quantities": [{"quantity": "the monoclinic (P2₁/c) phase's energy over that of the polar phase in the film's named orientation, in meV per formula unit"}, {"quantity": "the tetragonal (P4₂/nmc) phase's energy over that of the polar phase in the film's named orientation, in meV per formula unit"}, {"quantity": "the best-oriented polar phase's energy over that of the polar phase in the film's named orientation, in meV per formula unit"}, {"quantity": "the polar phase's gap, in eV", "methods_and_checks": ["DFT, from structures that the learned potential PET-MAD proposed. Each semilocal functional has its own relaxations, and any other method is a single point on those of r²SCAN+rVV10. A film is a bulk cell, strained from its own composition's stress-free polar phase. The gap counts a defect's level. The nearest checks against measurements follow. The HSE06 gap, against a film of Hf0.5Zr0.5O2: 6% too high on 1 value (mark 10%). This met our marks."], "agreement": {"margin": 0.03, "all methods": {"on_each_pair's_order": {"agree": 5, "disagree": 0, "too_close_to_tell": 5}}}}, {"quantity": "the barrier to uniform reversal by the tetragonal structure, in meV per formula unit"}, {"quantity": "the barrier to uniform reversal across the cation planes, in meV per formula unit"}, {"quantity": "the barrier on the lowest free path found, in meV per formula unit"}, {"quantity": "the polarisation that reverses by the tetragonal structure, in μC/cm²", "methods_and_checks": ["DFT, from structures that the learned potential PET-MAD proposed. Each semilocal functional has its own relaxations, and any other method is a single point on those of r²SCAN+rVV10. A film is a bulk cell, strained from its own composition's stress-free polar phase. The nearest checks against measurements follow, for r²SCAN+rVV10. The polarisation by the tetragonal route, against spontaneous ones inferred from Y-doped HfO2 films: 12% off on 3 values (mark 20%). This met our marks. That polarisation, against √3 times the remanent one of (111) HfO2 films with Ce, Y or Zr: 2.1 times as large on 5 values (mark 20%); the changes are 46% off; 2 of 2 go the right way. This missed our marks. A remanent value counts only the part of a film that is polar and switches."]}, {"quantity": "the polarisation that reverses across the cation planes, in μC/cm²", "methods_and_checks": ["DFT, from structures that the learned potential PET-MAD proposed. Each semilocal functional has its own relaxations, and any other method is a single point on those of r²SCAN+rVV10. A film is a bulk cell, strained from its own composition's stress-free polar phase. The nearest checks against measurements follow, for r²SCAN+rVV10. The polarisation by the tetragonal route, against spontaneous ones inferred from Y-doped HfO2 films: 12% off on 3 values (mark 20%). This met our marks. That polarisation, against √3 times the remanent one of (111) HfO2 films with Ce, Y or Zr: 2.1 times as large on 5 values (mark 20%); the changes are 46% off; 2 of 2 go the right way. This missed our marks. A remanent value counts only the part of a film that is polar and switches."], "agreement": {"margin": 0.3, "all methods": {"on_each_pair's_order": {"agree": 3, "disagree": 0}}}}]}